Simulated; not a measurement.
{"material": "amorphous Ni₅₀B₃₅Ta₁₅", "nominal_atomic_percent": {"B": 35.0, "Ni": 50.0, "Ta": 15.0}, "how_its_cells_were_made": "The learned potential PET-MAD-S 1.6 cooled 6 melts of about 100 atoms (starting temperature 3500 to 4000 K) at 98 to 110 K/ps, with its pressure corrected to DFT's, to 45% of their starting temperature, and then to 300 K in a few ps. VASP, in r²SCAN at one k-point, without spin, then relaxed each glass's atoms and volume at 0 K. So fast a quench leaves more disorder than a real glass has, and the composition may really crystallise or unmix.", "cell": "Number 3 of 6. One cell's values scatter about the glass's.", "atoms_in_the_cell": {"B": 35, "Ni": 50, "Ta": 15}, "structure": {"method": "A learned potential's quench, relaxed in r²SCAN by VASP.", "cubic_cell_side_angstrom": 9.981, "positions_angstrom": {"B": [[6.51, 8.64, 8.34], [9.55, 7.97, 3.19], [4.8, 2.22, 9.1], [5.67, 3.68, 6.03], [6.42, 1.9, 8.67], [5.52, 9.45, 5.17], [5.7, 2.4, 3.43], [3.91, 4.98, 3.02], [2.94, 8.41, 8.39], [6.69, 2.88, 4.81], [6.52, 9.92, 1.97], [6.27, 7.68, 5.34], [3.85, 1.71, 0.44], [4.3, 8.08, 1.56], [2.93, 4.25, 1.8], [8.45, 0.75, 6.38], [1.46, 9.43, 1.05], [3.11, 2.55, 5.4], [0.12, 8.57, 4.82], [4.09, 6.71, 0.49], [1.34, 3.25, 9.26], [1.29, 4.75, 1.93], [5.02, 5.44, 9.92], [7.01, 5.15, 2.69], [1.69, 9.47, 4.45], [0.58, 6.19, 0.95], [6.49, 6.52, 3.98], [8.79, 6.44, 0.37], [9.82, 0.21, 0.84], [7.6, 4.92, 6.75], [2.07, 5.84, 6.2], [0.06, 4.75, 4.69], [0.18, 1.78, 3.64], [0.03, 4.12, 8.48], [6.62, 1.67, 2.03]], "Ni": [[4.79, 1.42, 5.08], [0.52, 9.83, 2.82], [1.82, 5.08, 9.91], [3.65, 9.22, 4.75], [3.59, 3.72, 9.52], [2.23, 1.26, 3.88], [2.42, 0.94, 6.34], [7.36, 2.61, 0.39], [0.15, 0.58, 5.17], [7.9, 6.89, 6.66], [2.04, 5.11, 4.06], [0.17, 6.59, 5.52], [7.93, 6.83, 2.44], [9.0, 1.64, 2.01], [8.75, 2.6, 5.09], [1.24, 3.07, 5.18], [4.13, 2.69, 7.16], [5.3, 6.21, 2.2], [6.96, 9.34, 6.47], [2.75, 8.92, 2.43], [8.04, 5.17, 4.63], [8.33, 5.41, 8.59], [8.23, 3.08, 8.19], [1.91, 4.17, 7.51], [0.03, 3.62, 3.1], [2.45, 1.65, 8.78], [5.79, 8.46, 3.27], [4.69, 8.32, 9.33], [1.62, 7.57, 3.85], [6.99, 5.31, 0.66], [3.7, 4.53, 5.76], [9.9, 8.04, 1.0], [8.33, 9.28, 2.18], [5.68, 0.68, 0.21], [2.21, 7.55, 0.11], [9.88, 1.9, 9.7], [5.84, 5.74, 6.13], [6.69, 1.9, 6.62], [5.62, 4.47, 4.03], [7.52, 3.29, 2.91], [3.63, 3.11, 3.58], [9.52, 4.49, 6.58], [2.77, 6.32, 2.06], [0.09, 6.03, 2.97], [3.22, 9.85, 0.26], [6.21, 6.63, 8.51], [8.47, 7.88, 8.85], [9.43, 8.87, 6.75], [4.89, 7.98, 6.81], [8.1, 8.06, 4.52]], "Ta": [[4.62, 0.29, 7.65], [7.3, 0.7, 4.1], [6.7, 8.02, 0.67], [4.04, 6.75, 4.56], [0.57, 6.54, 8.19], [1.0, 9.51, 8.75], [5.15, 3.47, 1.43], [9.32, 4.18, 0.74], [0.29, 1.97, 7.24], [5.93, 4.1, 8.31], [4.44, 0.7, 2.55], [2.04, 8.2, 6.38], [3.65, 6.11, 8.11], [8.08, 0.4, 8.68], [1.87, 2.31, 1.48]]}}, "density": {"method": "The volume that VASP's r²SCAN gave after the learned potential's quench.", "known_error": "Against 31 measured amorphous metals it was 3% high on average, and its root-mean-square error in a change was 9%.", "g_per_cm3": 10.1}, "resistivity": {"method": "Calculated by the Kubo–Greenwood formula, in r²SCAN without spin, by our plane-wave PAW DFT code, at 500 eV on a shifted 3×3×3 mesh. The formula's delta function is broadened to a half-width of 0.1 eV at 1/e of its height. The conductivity is averaged over the axes. The structure is VASP's relaxed one, with no thermal motion, so the temperature enters only by the Fermi function. Spin–orbit coupling, localisation beyond the cell, and a real sample's impurities, voids and surfaces are left out.", "known_error": "It narrowly missed our bar on 93 measured amorphous metals with under 40% of Mn, Fe and Co. It was about 10% low on average, and the root-mean-square error of the logarithm was 26% (32% among films), against 53% for one constant. By a split made afterwards, the 71 that are based on transition metals give 21% against 28%, with 83% of clearly different pairs in the right order, where our bar is 85%. All ten that measure over 300 µΩ cm came out at 0.4 to 0.7 of that. Only one of the 93 held nitrogen, and none was a boride or phosphide of an early transition metal.", "at_300_k_microohm_cm": 190.0, "at_other_broadenings_microohm_cm": {"0.05 eV": 220.0, "0.2 eV": 182.0, "0.4 eV": 178.0}, "notes_on_the_results": {"cautions": ["Among the checked alloys that were calculated at 100 to 200 µΩ cm, one constant did as well as this method (22%), so a small difference from another such alloy may not be real."]}}, "density_of_states": {"method": "Our sums over the same levels, in r²SCAN without spin, by our plane-wave PAW DFT code, each broadened by exp(−x²/s²) with s = 0.15 eV, and counting both spins.", "known_error": "It wasn't checked against measurements. A measured Sommerfeld coefficient is larger than the bare one, by the electrons' coupling to vibrations and spins.", "at_the_fermi_level_per_ev_and_atom": 0.47}, "run_times": ["r²SCAN ground state and Kubo–Greenwood sums in our DFT code (100 atoms): 136 s on 16 vCPUs (AMD EPYC)."]}